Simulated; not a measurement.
{"reaction": "Y(guan)3 → Y(guan)2 + guan", "what": "Loss of guan from tris(N,N'-diisopropyl-2-dimethylamidoguanidinato)yttrium as a radical, in the gas", "ligands": {"guan": "N,N'-diisopropyl-2-dimethylamidoguanidinato"}, "about": "Each species is calculated as one uncharged molecule in vacuum, in its lowest form found, whatever its form in a real solid, liquid or vapour. Molecules are chosen to fill series, and some have never been made.", "series": ["Loss of guan from M(guan)3 as a radical, in the gas", "Loss of X from YX3 as a radical, in the gas"], "method": {"program": "The DFT code, in Gaussian basis sets, with all electrons and scalar relativity (X2C).", "structures": "Shapes, conformers and spins were searched with the learned potential OrbMol-v2. The lowest few of each spin were then relaxed in PBE0-D3(BJ), which also gave the harmonic vibrations. That used x2c-TZVPPall on C and H, and the energies' basis on other atoms.", "energies": "Single points on those structures, each with a search for lower electronic states, in x2c-TZVPPall (quadruple zeta from K on) with added diffuse functions, and with no counterpoise correction. Open shells are unrestricted, and so is a singlet where that lowers it. Each species has the spin that is lowest in ωB97M-V, which is the main method. ωB97M(2) is a double hybrid. Its second-order term can fail badly for a partly filled d shell, above all in the first row.", "thermal_terms": "An ideal gas at 1 bar, of rigid rotors with PBE0-D3(BJ)'s unscaled harmonic vibrations. The entropy of modes under about 100 cm⁻¹ is damped by Grimme's formula. Only one conformer counts, so entropies and free energies of floppy molecules are rough. All the methods share these terms, and the spin–orbit shift.", "charges_and_bond_orders": "Intrinsic charges and spin populations come from the DFT code's own form of intrinsic atomic orbitals, and bond orders are Wiberg–Mayer indices in similar orbitals.", "spin_orbit_coupling": "Its shift is that of self-consistent two-component PBE0, in a triple-zeta basis with spin–orbit core potentials on heavy atoms. A light degenerate radical has its first-order lowering instead, and a free F, Cl or Br atom has its hydride's shift plus that lowering (an atom's from the DFT code's built-in PBE atom)."}, "check_against_measurements": "This reaction counts as unchecked, as the check had too few cases like it. On 30 measured transition metals' bond enthalpies (nearly all to F, Cl or methyl, and none of them to Zr or Hf), ωB97M-V is off by a mean of 18 kJ/mol (4.8%), and passes the marks that were set beforehand.", "check_of_the_search": "Of 139 random reactions that were searched again, with 2.5 times the effort and other random starts, 0 of 263 species and 2 of 32 saddles came out over 4 kJ/mol lower. The largest fall in a barrier was 41 kJ/mol (13%). The reaction enthalpies moved by a mean of 0.1 kJ/mol (0.04%). That leaves out 1 whose repeat hadn't ended.", "doubts": ["Some of these results are doubtful; see the notes after them."], "products_less_reactants": {"enthalpy_at_298_K_kJ_per_mol": {"ωB97M-V": 519.1, "PBE0-D3(BJ)": 482.2, "r²SCAN-D4": 462.8, "ωB97M(2)": 501.4}, "agreement": "The 4 values agree on its sign. They span 56 kJ/mol, or 11% of ωB97M-V's.", "its_parts_kJ_per_mol": {"ωB97M-V electronic energy": 528.5, "spin–orbit shift": -0.1, "PBE0-D3(BJ) zero-point energy": -8.9, "heating to 298 K": -0.4}, "PBE0-D3(BJ)_entropy_at_298_K_J_per_mol_K": 254, "ωB97M-V_Gibbs_energy_at_1_bar_kJ_per_mol": {"298 K": 443, "500 K": 390, "700 K": 338}, "D3(BJ)_dispersion's_part_of_PBE0's_value_kJ_per_mol": 65.7}, "the_broken_bond_in_PBE0-D3(BJ)": {"ligand": "guan", "binds": "by 2 of its 2 possible donor atoms", "distances_Å": {"Y–N": [2.367, 2.368]}, "sum_of_those_bonds'_orders": 0.86, "ligand's_intrinsic_charge_e": -0.44, "ligand's_Bader_charge_e": -0.74, "electronic_energy_to_part_the_unrelaxed_fragments_kJ_per_mol": 560, "their_relaxation_afterwards_kJ_per_mol": {"the rest": -13, "the ligand": -56}}, "ceilings_on_the_rate": {"method": "A rough ceiling, as no path was searched: the equilibrium constant, times the rate at which the two products would rejoin if every collision of hard spheres 5 Å across did so, and at most kT/h. A barrier to rejoining, a change of spin or the need to line up makes the real rate lower, perhaps by powers of ten. It's the forward rate alone, in the high-pressure limit, so a small molecule at a reactor's pressure can be far slower, and a surface far faster. The rates aren't checked against measurements, and an error of 10 kJ/mol changes one 8-fold at 300 °C. The methods share their entropies, whose error can be tenfold too, and isn't in the spread.", "200 °C": {"log10_of_the_rate_per_s": {"ωB97M-V": -34.3, "PBE0-D3(BJ)": -30.3, "r²SCAN-D4": -28.1, "ωB97M(2)": -32.4}, "spread_across_methods_in_powers_of_ten": 6.2, "in_ωB97M-V": {"set_by": "the products' parting", "ΔH_kJ_per_mol": 517, "log10_of_the_prefactor_of_exp(−ΔH/RT)_per_s": 22.7}}, "300 °C": {"log10_of_the_rate_per_s": {"ωB97M-V": -24.3, "PBE0-D3(BJ)": -21.0, "r²SCAN-D4": -19.2, "ωB97M(2)": -22.7}, "spread_across_methods_in_powers_of_ten": 5.1, "in_ωB97M-V": {"set_by": "the products' parting", "ΔH_kJ_per_mol": 516, "log10_of_the_prefactor_of_exp(−ΔH/RT)_per_s": 22.7}}, "400 °C": {"log10_of_the_rate_per_s": {"ωB97M-V": -17.3, "PBE0-D3(BJ)": -14.4, "r²SCAN-D4": -12.9, "ωB97M(2)": -15.9}, "spread_across_methods_in_powers_of_ten": 4.4, "in_ωB97M-V": {"set_by": "the products' parting", "ΔH_kJ_per_mol": 514, "log10_of_the_prefactor_of_exp(−ΔH/RT)_per_s": 22.6}}}, "species": [{"species": "Y(guan)3", "name": "tris(N,N'-diisopropyl-2-dimethylamidoguanidinato)yttrium", "formula": "C27H60N9Y", "spin": "singlet", "starts_relaxed": {"by the learned potential": 68, "by DFT, until clearly higher": 1}, "in_PBE0-D3(BJ)": {"bonds_to_the_centre": [{"ligand": "guan", "count": 3, "binds": "by 2 of its 2 possible donor atoms", "distances_Å": {"Y–N": [2.367, 2.368]}, "sum_of_those_bonds'_orders": 0.86, "ligand's_intrinsic_charge_e": -0.44}], "angles_degrees": {"N–Y–N": [57, 101, 111, 144]}, "centre's_charge_e": {"intrinsic": 1.3, "Bader": 2.21}, "dipole_moment_D": 0.0, "highest_filled_level_eV": -5.53, "orbital_gap_eV": 5.28, "zero_point_energy_kJ_per_mol": 2282.3, "entropy_at_298_K_J_per_mol_K": 1089, "strongest_harmonic_infrared_bands_[cm⁻¹,km/mol]": [[1074, 363], [1443, 464], [1557, 2148], [2995, 600], [3124, 599]], "atoms_Å": "Y 0.000 0.000 0.000; C 1.327 0.451 3.590; C 1.672 1.636 2.695; C 0.799 2.833 3.037; N 1.508 1.281 1.300; C 2.546 1.021 0.511; N 3.813 1.528 0.764; C 4.991 0.719 0.642; C 4.016 2.891 1.164; N 2.292 0.243 -0.538; C 3.104 0.279 -1.738; C 2.382 1.036 -2.846; C 3.436 -1.135 -2.189; H 2.012 -0.378 3.408; H 1.394 0.724 4.647; H 0.312 0.104 3.382; H 2.714 1.900 2.903; H 0.918 3.122 4.084; H 1.043 3.693 2.411; H -0.252 2.588 2.873; H 5.681 1.092 -0.126; H 5.535 0.697 1.595; H 4.713 -0.302 0.389; H 4.682 3.397 0.453; H 3.065 3.419 1.170; H 4.468 2.975 2.161; H 4.043 0.808 -1.548; H 1.406 0.585 -3.038; H 2.962 1.023 -3.773; H 2.224 2.076 -2.557; H 2.518 -1.679 -2.419; H 4.057 -1.127 -3.087; H 3.964 -1.687 -1.409; C 2.219 -2.808 1.427; C 0.881 -3.334 0.918; C 1.066 -4.074 -0.397; N -0.059 -2.244 0.750; C -1.043 -2.021 1.617; N -1.562 -3.025 2.422; C -1.844 -2.812 3.813; C -1.845 -4.335 1.910; N -1.498 -0.771 1.663; C -2.838 -0.456 2.115; C -2.801 0.713 3.087; C -3.739 -0.135 0.927; H 2.101 -2.357 2.413; H 2.607 -2.046 0.748; H 2.953 -3.614 1.505; H 0.513 -4.045 1.664; H 0.117 -4.466 -0.769; H 1.466 -3.396 -1.154; H 1.765 -4.906 -0.287; H -1.541 -1.807 4.100; H -2.908 -2.936 4.051; H -1.280 -3.526 4.426; H -1.248 -5.117 2.398; H -2.903 -4.581 2.065; H -1.645 -4.364 0.841; H -3.281 -1.316 2.628; H -3.803 0.958 3.447; H -2.395 1.597 2.592; H -2.168 0.493 3.949; H -3.312 0.682 0.341; H -3.837 -1.004 0.277; H -4.738 0.158 1.260; C 0.078 3.730 -0.968; C -1.333 3.153 -1.009; C -2.142 3.642 0.182; N -1.287 1.705 -1.020; C -1.504 1.000 -2.127; N -2.252 1.497 -3.185; C -1.834 1.339 -4.549; C -3.486 2.199 -2.976; N -0.957 -0.212 -2.155; C -1.487 -1.277 -2.982; C -0.358 -1.978 -3.721; C -2.267 -2.273 -2.131; H 0.054 4.820 -0.903; H 0.629 3.452 -1.867; H 0.620 3.340 -0.103; H -1.805 3.528 -1.922; H -1.675 3.312 1.113; H -2.197 4.732 0.201; H -3.159 3.245 0.161; H -0.865 0.845 -4.582; H -1.731 2.320 -5.029; H -2.545 0.751 -5.142; H -4.302 1.692 -3.507; H -3.448 3.235 -3.337; H -3.728 2.210 -1.916; H -2.185 -0.875 -3.723; H 0.339 -2.421 -3.006; H -0.740 -2.778 -4.358; H 0.204 -1.279 -4.343; H -1.633 -2.665 -1.332; H -2.625 -3.111 -2.736; H -3.130 -1.790 -1.673"}}, {"species": "Y(guan)2", "name": "bis(N,N'-diisopropyl-2-dimethylamidoguanidinato)yttrium", "formula": "C18H40N6Y", "spin": "doublet", "⟨S²⟩_in_ωB97M-V": 0.751, "starts_relaxed": {"by the learned potential": 56, "by DFT, until clearly higher": 3}, "in_PBE0-D3(BJ)": {"bonds_to_the_centre": [{"ligand": "guan", "count": 2, "binds": "by 2 of its 2 possible donor atoms", "distances_Å": {"Y–N": [2.298, 2.341]}, "sum_of_those_bonds'_orders": 0.96, "ligand's_intrinsic_charge_e": -0.41}], "angles_degrees": {"N–Y–N": [58, 108, 125, 153]}, "centre's_charge_e": {"intrinsic": 0.82, "Bader": 1.52}, "centre's_intrinsic_spin_population": 0.91, "dipole_moment_D": 4.51, "highest_filled_level_eV": -2.63, "orbital_gap_eV": 2.23, "zero_point_energy_kJ_per_mol": 1521.0, "entropy_at_298_K_J_per_mol_K": 831, "strongest_harmonic_infrared_bands_[cm⁻¹,km/mol]": [[1221, 272], [1442, 326], [1524, 729], [1562, 701], [3126, 258]], "atoms_Å": "Y 0.000 0.000 0.000; C 3.050 2.016 -1.998; C 3.186 1.354 -0.632; C 2.887 2.350 0.475; N 2.280 0.227 -0.482; C 2.265 -0.806 -1.324; N 3.374 -1.229 -2.025; C 4.702 -1.133 -1.486; C 3.286 -1.627 -3.404; N 1.086 -1.424 -1.440; C 0.978 -2.829 -1.784; C 0.577 -3.633 -0.551; C -0.032 -3.027 -2.904; H 3.726 2.870 -2.084; H 3.282 1.318 -2.804; H 2.026 2.370 -2.140; H 4.230 1.046 -0.508; H 3.547 3.217 0.411; H 3.019 1.889 1.455; H 1.854 2.708 0.398; H 5.245 -2.057 -1.708; H 4.655 -1.022 -0.405; H 5.276 -0.298 -1.906; H 3.920 -0.979 -4.021; H 2.261 -1.526 -3.752; H 3.612 -2.662 -3.559; H 1.948 -3.211 -2.117; H 1.329 -3.529 0.235; H -0.377 -3.275 -0.154; H 0.475 -4.694 -0.789; H -1.010 -2.651 -2.598; H -0.136 -4.083 -3.158; H 0.260 -2.483 -3.804; C -3.359 -1.373 -0.932; C -3.242 -1.236 0.576; C -4.032 -0.028 1.065; N -1.831 -1.137 0.912; C -1.395 -0.962 2.159; N -2.076 -1.409 3.271; C -2.864 -2.609 3.255; C -2.187 -0.604 4.458; N -0.226 -0.323 2.264; C 0.681 -0.542 3.375; C 1.136 0.786 3.959; C 1.878 -1.364 2.909; H -2.934 -0.495 -1.430; H -2.825 -2.259 -1.281; H -4.403 -1.459 -1.238; H -3.695 -2.134 1.012; H -3.629 0.885 0.618; H -5.085 -0.114 0.785; H -3.976 0.074 2.150; H -2.565 -3.237 2.419; H -3.942 -2.413 3.186; H -2.685 -3.167 4.179; H -3.242 -0.391 4.668; H -1.763 -1.101 5.338; H -1.675 0.344 4.310; H 0.181 -1.116 4.161; H 1.637 1.382 3.193; H 0.291 1.370 4.327; H 1.836 0.634 4.784; H 2.403 -0.849 2.099; H 2.585 -1.529 3.726; H 1.553 -2.337 2.535"}}, {"species": "guan", "name": "the neutral radical of the N,N'-diisopropyl-2-dimethylamidoguanidinato ligand", "formula": "C9H20N3", "smiles": "CC(C)[N]C(=NC(C)C)N(C)C", "spin": "doublet", "⟨S²⟩_in_ωB97M-V": 0.786}], "notes_on_the_results": {"doubts": ["Without the double hybrid the functionals' values of the reaction energy still span 56 kJ/mol, and no CCSD(T) decides between them."]}, "run_times": ["search over shapes, conformers and spins, with the learned potential OrbMol-v2, 3 runs (32 to 97 atoms): 256 to 3,700 s each on 4 vCPUs (AMD EPYC).", "PBE0-D3(BJ) relaxations and vibrations, in the DFT code (97 atoms): 146 s on one H200.", "single points in four functionals, with PBE0's charges and bond orders, in the DFT code (97 atoms): 89 s on one H200.", "PBE0-D3(BJ) relaxations and vibrations, in the DFT code (65 atoms): 2,896 s on 32 vCPUs (AMD EPYC).", "single points in four functionals, with PBE0's charges and bond orders, in the DFT code (65 atoms): 1,255 s on 32 vCPUs (AMD EPYC).", "PBE0-D3(BJ) relaxations and vibrations, in the DFT code (32 atoms): 231 s on 16 vCPUs (AMD EPYC).", "single points in four functionals, with PBE0's charges and bond orders, in the DFT code (32 atoms): 90 s on 16 vCPUs (AMD EPYC).", "PBE0 single points without and with spin–orbit coupling, in the DFT code, 2 runs (65 to 97 atoms): 89 to 1,704 s each on 32 vCPUs (Intel Xeon).", "PBE0 single points without and with spin–orbit coupling, in the DFT code (32 atoms): 229 s on 8 vCPUs (AMD EPYC).", "PBE0-D3(BJ) single points of the two unrelaxed fragments, in the DFT code (65 atoms): 147 s on 32 vCPUs (Intel Xeon)."]}